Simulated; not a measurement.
{"formula": "BiMgAtO6", "space_group": "P312", "property": "refractive index and optical absorption", "method": {"name": "r²SCAN with spin–orbit coupling, by independent particles, with the shift that would give HSE06's gap without the coupling, and without excitons, local fields or phonons", "program": "dft", "known_error": "In our tests it missed 15 measured gaps of compounds of Tl, Pb or Bi by 0.4 eV on average, mostly too low, and eight refractive indices were 4% too high."}, "notes": ["Each transition is smeared by 0.1 eV, which limits how well an onset is placed.", "The remaining notes are on the crystal's structure and ground state.", "Nearly all the compounds of At from which the hull is built are copies of like elements' compounds, so a missing competing phase is likelier than usual.", "Spin–orbit coupling, left out unless a result names it, is strong in At. In our r²SCAN tests it raised four astatides' formation energies by 0.2 eV per At atom, lowered KAtF₄'s by as much, and narrowed the astatides' gaps by up to 0.9 eV.", "With spin–orbit coupling a gap in r²SCAN is usually too narrow, so it needn't be nearer the real one than the gap without."], "caution": "Some of these results are doubtful; see the notes after them.", "values": {"refractive_index_at_long_wavelengths": 2.58, "electronic_permittivity": 6.63, "refractive_index_at_589_nm": 2.48, "refractive_index_at_589_nm_by_polarisation": {"across c": 2.56, "along c": 2.39}, "birefringence_at_long_wavelengths": 0.034, "birefringence_at_589_nm": 0.167, "abbe_number": null, "onset_of_direct_absorption_at_1_per_μm_eV": 1.08, "onset_above_band_gap_eV": 0.08, "onset_of_direct_absorption_at_10_per_μm_eV": 1.72, "direct_absorption_at_589_nm_per_μm": 23, "efficiency_of_an_ideal_solar_cell_0.5_μm_thick_by_direct_absorption_percent": 28.4}, "structure": {"cell": {"a": 5.347, "c": 4.964}, "sites": [["Bi", "1a", 0, 0, 0], ["Mg", "1d", "1/3", "2/3", 0.5], ["At", "1f", "2/3", "1/3", 0.5], ["O", "6l", 0.3668, 0.011, 0.7234]], "relaxed_in": "r²SCAN", "starting_structure": "a guess, made by putting other elements into another crystal's structure, with its cell estimated from like compounds, by learned potentials and a fit to DFT's volumes"}, "ground_state": {"method": "r²SCAN", "program": "dft", "energy_above_hull_meV_per_atom": 99, "magnetic_order": "none"}, "notes_on_the_results": {"notes": ["Every transition is moved up by 0.61 eV, which without the coupling would make the least direct gap 1.21 eV, as in HSE06. The coupling narrows r²SCAN's least direct gap by 0.17 eV, to 0.44 eV, which the shift makes 1.05 eV. It narrows r²SCAN's band gap by 0.15 eV, and the same change turns the 1.15 eV in HSE06 into 1.00 eV.", "Some polarisation reaches 1 per μm at 1.05 eV, and at 1.36 eV all of them do, a spread of 0.31 eV. By axis, it is first reached at 1.05 eV across c and 1.36 eV along c.", "Up to 8 eV, the mean ε₂, smoothed by 0.1 eV, has peaks of 5.2 at 2.0 eV, 3.3 at 4.4 eV and 5.7 at 7.4 eV.", "Light of 589 nm lies above the direct gap, so the index there is the real part of a complex one, which we haven't tested and which can change fast with the wavelength. The mean index doesn't rise from 656 nm to 486, where it is 2.91 and 2.16, so it has no Abbe number.", "Sunlight (AM1.5G) offers 48.4 mA/cm² above the band gap of 1.00 eV, of which a film 500 nm thick on a mirror, with no reflection at its front, absorbs 43.7. With only the radiative loss of a perfect absorber with that gap, a film's efficiency would be 28.4%. That is as uncertain as the absorption near the edge.", "Without the coupling, by the same functional and shift, absorption would reach 1 per μm at 1.21 eV, which is 0.06 eV above its band gap of 1.15 eV; the spread between polarisations would be 0.27 eV; at 589 nm the absorption would be 23 per μm and the index 2.42; a film's efficiency would be 30.3%.", "The shift exceeds the unshifted direct gap with the coupling, so the strength of the absorption near the edge is uncertain. The coupling could be strong enough here to have inverted the bands, which this crystal's symmetry wouldn't show. If it has, this isn't an ordinary insulator's spectrum.", "The remaining notes are on the crystal's structure and ground state.", "At its size, the gap in r²SCAN is typically 20 to 40% too narrow, by our tests, and can be under half the real one."]}, "run_times": {"this_property": ["r²SCAN single point (9 atoms, 96 k-points): 7 s on 4 vCPUs (Intel Xeon).", "HSE06 single point with band energies (9 atoms, 150 k-points, bands at 5 k-points): 92 s on 16 vCPUs (Intel Xeon).", "r²SCAN+SOC single point with band energies (9 atoms, 150 k-points, with a search for the band edges over many further k-points): 46 s on 16 vCPUs (Intel Xeon).", "r²SCAN+SOC ground state and band symmetries (9 atoms, 6×6×6 k-mesh): 31 s on 16 vCPUs (Intel Xeon).", "r²SCAN+SOC single point with independent-particle optics (9 atoms, 252 k-points, 16,128-point k-mesh for the optics, 56 empty bands): 22 min on 32 vCPUs (Intel Xeon).", "r²SCAN single point with independent-particle optics (9 atoms, 252 k-points, 16,128-point k-mesh for the optics, 28 empty bands): 7.7 min on 16 vCPUs (Intel Xeon).", "r²SCAN single point with independent-particle optics (9 atoms, 7×7×7 k-mesh, 28 empty bands, k·p interpolation between the k-points): 7.2 min on 4 vCPUs (Intel Xeon).", "Together these used 15 vCPU-hours."]}}